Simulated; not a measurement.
{"formula": "Ag2CdSiTe4", "space_group": "I-42m", "property": "self-trapping of a carrier as a small polaron", "of": {"carrier": "hole"}, "method": {"name": "r²SCAN+rVV10 supercell at one k-point, searched from several distortions in PBEsol, with the carrier's self-interaction avoided by taking its energy from an orbital of the distorted, neutral cell and its forces from a run with a twentieth of it", "program": "VASP 6.6.1, with our DFT code for the permittivities", "known_error": "In 34 cases in oxides and halides, of which only three were free holes, it agreed with measurement on whether a carrier traps itself."}, "notes": ["A starting distortion around a single atom was calculated for Te and Ag, and for no other element.", "The values leave out spin–orbit coupling.", "The remaining notes are on the crystal's structure and ground state.", "r²SCAN+rVV10 puts Cu's and Ag's filled d levels too high, so such a compound's gap is typically 0.6 to 1.1 eV too narrow, and can close.", "With spin–orbit coupling a gap in r²SCAN+rVV10 is usually too narrow, so it needn't be nearer the real one than the gap without."], "values": {"trapping_energy_eV": 0.0}, "structure": {"cell": {"a": 6.269, "c": 12.613}, "sites": [["Ag", "4d", 0, 0.5, 0.25], ["Cd", "2a", 0, 0, 0], ["Si", "2b", 0, 0, 0.5], ["Te", "8i", 0.2276, 0.2276, 0.3785]], "relaxed_in": "r²SCAN+rVV10", "starting_structure": "a calculated one, made by putting other elements into a structure from the Materials Project or the Crystallography Open Database and relaxing it with the learned potential PET-OMat"}, "ground_state": {"method": "r²SCAN+rVV10", "program": "our DFT code", "energy_above_hull_meV_per_atom": 13, "magnetic_order": "none"}, "notes_on_the_results": {"notes": ["The supercell has 48 atoms, and its images lie 11.7 Å apart. In that cell, at one mean-value k-point, away from Γ, VASP relaxed four starting distortions with PBEsol, in which none bound the hole, and then the likeliest of them with r²SCAN+rVV10. In r²SCAN+rVV10, at that k-point, the undistorted cell's highest filled orbital is 66% on Te and 33% on Ag, counting only what lies within spheres about the atoms.", "No self-trapped hole was found. From the likeliest starting structure it spread too far to count as localised in both functionals, even when the forces that it exerts on the atoms were artificially increased. So the trapping energy is given as 0. A large polaron, wider than the cell, isn't ruled out."]}, "run_times": {"this_property": ["Our DFT code, r²SCAN single point, 2 runs (8 atoms): 8 s (36 k-points) and 8 s (147 k-points) on 4 vCPUs (AMD EPYC).", "Our DFT code, r²SCAN single point with band energies, 4 runs (8 atoms, 5×5×5 k-mesh): from 7 s (bands at 11 k-points) to 16 s (bands at 61 k-points) on 4 vCPUs, summing to 44 s.", "Our DFT code, r²SCAN DFPT Γ-point phonons, permittivity and Born charges with their ground state (8 atoms, 147 k-points, further k-points of its own for the field's response): 4.5 min on 4 vCPUs (Intel Xeon 6975P-C).", "pydefect, finite-size charge corrections: 3 s on 4 vCPUs (AMD EPYC)."]}}